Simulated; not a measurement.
{"formula": "PdH", "space_group": "Fm-3m", "property": "the elastic constants, and the bulk, shear and Young's moduli, in a hybrid", "method": {"name": "small strains in a hybrid, starting from the crystal as relaxed in r²SCANh", "program": "dft", "run_in": "r²SCANh", "as_run": ["The DFT code strained the relaxed crystal in r²SCANh. Its stresses are corrected for a coarse k-mesh by runs of r²SCAN. r²SCAN has next to no gap there, so that correction is rough. With unscreened exchange a metal's shear constants may be further off."], "in_general": "The crystal is strained slightly along each independent direction, in the hybrid that relaxed it and its own magnetic order. Each cell's atoms are relaxed on a coarse k-mesh, and r²SCAN's change of stress on a fine one corrects for that, except in a magnetic or correlated insulator, or where a strain nearly closes r²SCAN's gap. The moduli are Hill's means at 0 K. The DFT code relaxes the crystal and each strained cell's atoms, and gives the stresses. Our own scripts combine them and fit the constants.", "caveats": ["Those differ slightly, which adds to the error of any difference between the runs, and can by itself fail a check."]}, "caution": "Some of these results are doubtful; see the notes after them.", "structure": {"cell": {"a": 4.091}, "sites": [["Pd", "4a", 0, 0, 0], ["H", "4b", 0.5, 0.5, 0.5]], "relaxed_in": "r²SCANh", "starting_structure": "a measured one from the Crystallography Open Database"}, "values": {"bulk_modulus_in_GPa": 191, "shear_modulus_in_GPa": 40, "Young's_modulus_in_GPa": 111}, "notes_on_the_results": {"notes": ["The DFT code strained the relaxed crystal in r²SCANh. Its stresses are corrected for a coarse k-mesh by runs of r²SCAN. r²SCAN has next to no gap there, so that correction is rough. With unscreened exchange a metal's shear constants may be further off.", "Elastic constants in GPa (atoms relaxed under strains of about 2%): C₁₁ = 215, C₁₂ = 179, C₄₄ = 66.8.", "A polycrystal, by Hill's mean: bulk modulus 191 GPa, shear modulus 39.6 GPa, Young's modulus 111 GPa, Poisson's ratio 0.40. The crystal is so anisotropic that the mean is only a rough guide, since Reuss's and Voigt's bounds put the shear modulus between 31.9 and 47.2 GPa.", "With 4,096 k-points on the coarse mesh in place of 2,744, the bulk and shear moduli are 191 and 40.4 GPa, and single strains' stiffnesses move by up to 7%.", "Held at the hybrid's lattice and not its own, and with its atoms relaxed, r²SCAN gives a bulk modulus of 195 GPa and a shear modulus of 40.0 GPa."], "on_the_method": {"caveats": ["With 4,096 k-points on the coarse mesh in place of 2,744, the bulk and shear moduli are 191 and 40.4 GPa, and single strains' stiffnesses move by up to 7%."]}}, "run_times": {"this_calculation": ["r²SCAN relaxation in a fixed cell for the elastic constants (2 atoms, 28×28×28 k-mesh, 1 step): 4 s on 4 vCPUs (AMD EPYC).", "r²SCAN relaxation in a fixed cell for the elastic constants, 2 runs (2 atoms, 28×28×28 k-mesh, 1 step): 13 to 15 s each on 16 vCPUs.", "r²SCANh relaxation in a fixed cell for the elastic constants, 2 runs (2 atoms, 14×14×14 k-mesh, 1 step): 2.1 to 2.7 min each on 16 vCPUs (Intel Xeon).", "r²SCAN single point for the elastic constants, 4 runs (2 atoms): from 3 s (14×14×14 k-mesh) to 12 s (16×16×16 k-mesh) on 4 vCPUs, summing to 29 s.", "r²SCAN single point for the elastic constants, 2 runs (2 atoms, 28×28×28 k-mesh): 8 to 27 s each on 4 vCPUs.", "r²SCANh single point for the elastic constants, 2 runs (2 atoms, 16×16×16 k-mesh): 80 s to 2.4 min each on 16 vCPUs.", "Together these used 2.5 vCPU-hours."]}}